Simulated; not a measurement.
{"title": "The resistivity that dilute N adds to Ta2Si", "method": "Plane-wave PAW DFT in our DFT code, at 570 eV with a Fermi–Dirac smearing of 0.1 eV. In a small cell of 96 sites, r²SCAN relaxed each defect from one or more shaken starts with no symmetry, and the lowest end was searched for lower electronic and magnetic states in each functional but LAK, which is run without spin, and only where r²SCAN finds no moment. A moment that gains under 0.01 eV is dropped. That form, and up to two within 0.2 eV of it, were then relaxed with their symmetry held in a large cell of 192 sites at the crystal's own lattice, which chose between them. The resistivity is that of a lone defect in the infinite metal, to all orders in the large cell's self-consistent potential (on 3×3×3 k-points), and is averaged over its equivalent sites and orientations. One at.% is one defect for each 100 of the crystal's atoms. PBEsol, RPBE and LAK take the same structure, scaled to their own volume of the crystal. It's the cold, dilute limit, with no phonons, clusters or Kondo effect, and with no spin–orbit coupling unless that is named.", "our tests": "In our r²SCAN tests on about ten symmetric defects in six good metals, a denser mesh or a smearing of 0.04 eV changed the resistivity by at most 2%, and a cell of half the size by at most 4% (or 5% for one very weak scatterer). On 28 impurities' places, about twice as many fresh starts of the same kinds found nothing lower by more than about 0.01 eV, but other kinds of start often did. The functionals' spread is no bound on the error. Every guest between the sites also had a separate search, which began with it in a host atom's place. That found a lower form for about one in twelve, all in compounds, and their records give that form or tell of it. About half of all the guests between the sites also had a wider search in VASP, which led to a form lower than ours for about 4% of them, so some of the rest probably have one too. Where H, B, C, N, O, F, P, S, Cl or Ar stands for a host atom, it was also searched from farther off that site. That found a lower form or pair at about one site in five, as their records say. Other guests had that search only in a few roomy hosts. About 600 of the searched sites also had a wider search in VASP, which led to a still lower form or pair at about 4% of them, so some of the rest probably have one too.", "lab check": "This method passed its lab check on elemental metals. The main method differed from the measured residual resistivities of 67 solutes and vacancies, in 12 elemental metals, by 30% on average, where our limit for passing is 35%. The 6 vacancies were off by a factor of 1.6 on average (5 too high), and the 12 solutes in cobalt by a factor of 1.6 on average (11 too low). The worst was a magnetic solute, too low by a factor of 4.9 in r²SCAN, but within a quarter in three other functionals. The main method differed from 6 less certain values, among them Ru's only two, by a factor of 2.3 on average. We found no measurement for Rh, Ir or a compound.", "host": {"formula": "Ta2Si", "structure": "CuAl2 type", "space group": "I4/mcm (140)", "a, b and c in r²SCAN, Å": [6.166, 6.166, 5.052]}, "defects": [{"defect": "N between the sites", "the added resistivity in the dilute limit, in µΩ·cm per at.%, as a mean over directions": {"r²SCAN": 34.4, "PBEsol": 38.5, "RPBE": 35.7, "LAK": 30.9}, "the methods' range, as % of their mean": 22, "that resistivity along each axis, in r²SCAN": {"a": 39.9, "c": 23.4}, "that resistivity from the small cell, in r²SCAN": {"relaxed": 34.4, "relaxed, with spin–orbit coupling": 55.2}, "the relaxed defect, in r²SCAN": {"nearest atoms' distances from it, Å (and those of their sites in the perfect crystal)": ["4 Ta at 1.97 (1.90)"], "largest move of a host atom, Å": 0.09, "swelling of the crystal at a fixed number of sites, Å³, from the stress": 8.6, "Bader charge, e": -1.62, "host atoms' median Bader charges, e": {"Ta": 0.68, "Si": -1.36}}, "search": {"starts": 7, "of which ended in this form": 3, "next lowest ends, in r²SCAN": [{"eV higher, in the small cell": 0.95, "nearest atoms": {"Ta": 4}, "shortest distance, Å": 1.98}, {"eV higher, in the small cell": 0.99, "nearest atoms": {"Ta": 5}, "shortest distance, Å": 1.97}, {"eV higher, in the small cell": 2.58, "nearest atoms": {"Si": 2}, "shortest distance, Å": 1.68}]}, "doubts": ["Some of these results are doubtful; see the notes after them."], "notes_on_the_results": {"doubts": ["Spin–orbit coupling, which these values lack, raises the small cell's by 60%."]}}, {"defect": "N bound to a vacancy on the Ta site", "the added resistivity in the dilute limit, in µΩ·cm per at.%, as a mean over directions": {"r²SCAN": 69.9, "PBEsol": 73.8, "RPBE": 70.7, "LAK": 66.4}, "the methods' range, as % of their mean": 11, "that resistivity along each axis, in r²SCAN": {"a": 78.9, "c": 51.9}, "that resistivity from the small cell, in r²SCAN": {"relaxed": 70.4, "with the host's atoms left on their sites": 64.1, "relaxed, with spin–orbit coupling": 95.5}, "the relaxed defect, in r²SCAN": {"nearest atoms' distances from it, Å (and those of their sites in the perfect crystal)": ["2 Ta at 2.05 (1.98)", "1 Ta at 2.09 (2.45)", "1 Ta at 2.28 (2.59)"], "largest move of a host atom, Å": 0.39, "distance from the site's middle, Å": 1.52, "swelling of the crystal at a fixed number of sites, Å³, from the stress": -1.5, "Bader charge, e": -1.55, "host atoms' median Bader charges, e": {"Ta": 0.68, "Si": -1.36}}, "search": {"starts": 7, "of which ended in this form": 2, "next lowest ends, in r²SCAN": [{"eV higher, in the small cell": 0.28, "nearest atoms": {"Ta": 4}, "shortest distance, Å": 2.03}, {"eV higher, in the small cell": 0.87, "nearest atoms": {"Si": 1, "Ta": 3}, "shortest distance, Å": 1.88}, {"eV higher, in the small cell": 1.24, "nearest atoms": {"Si": 1, "Ta": 4}, "shortest distance, Å": 1.87}]}, "doubts": ["Some of these results are doubtful; see the notes after them."], "notes_on_the_results": {"doubts": ["Spin–orbit coupling, which these values lack, raises the small cell's by 36%."]}}, {"defect": "N bound to a vacancy on the Si site", "the added resistivity in the dilute limit, in µΩ·cm per at.%, as a mean over directions": {"r²SCAN": 37.4, "PBEsol": 39.0, "RPBE": 37.7, "LAK": 34.5}, "the methods' range, as % of their mean": 12, "that resistivity along each axis, in r²SCAN": {"a": 42.6, "c": 27.1}, "that resistivity from the small cell, in r²SCAN": {"relaxed": 37.5, "with the host's atoms left on their sites": 25.8, "relaxed, with spin–orbit coupling": 53.2}, "the relaxed defect, in r²SCAN": {"nearest atoms' distances from it, Å (and those of their sites in the perfect crystal)": ["1 Ta at 1.99 (1.88)", "1 Ta at 2.12 (2.27)", "1 Ta at 2.15 (2.22)", "1 Ta at 2.40 (2.62)"], "largest move of a host atom, Å": 0.22, "distance from the site's middle, Å": 0.87, "swelling of the crystal at a fixed number of sites, Å³, from the stress": -3.3, "Bader charge, e": -1.57, "host atoms' median Bader charges, e": {"Ta": 0.68, "Si": -1.36}}, "search": {"starts": 6, "of which ended in this form": 6}, "doubts": ["Some of these results are doubtful; see the notes after them."], "notes_on_the_results": {"doubts": ["Spin–orbit coupling, which these values lack, raises the small cell's by 42%."]}}], "where it sits": {"about": "Each place's energy over the lowest one's, in eV, with any host atom that it replaces returned to the crystal. Vibrations are left out, and this doesn't say how much dissolves. The energies depend on the host's chemical potentials, and are given at the two outer bounds, where one of its own point defects costs nothing. A compound that forms a second phase first can stop an eV or more short of either. A functional is left out if those defects lack it, or if in it they would form by themselves. A place that is lowest at both bounds is lowest at any composition, and otherwise these don't settle it.", "at the bound that is rich in Ta": {"between the sites": {"r²SCAN": 0.5, "PBEsol": 0.49, "RPBE": 0.48}, "bound to a vacancy on the Ta site": {"r²SCAN": 3.91, "PBEsol": 3.78, "RPBE": 3.53}, "bound to a vacancy on the Si site": {"r²SCAN": 0.0, "PBEsol": 0.0, "RPBE": 0.0}}, "at the bound that is rich in Si": {"between the sites": {"r²SCAN": 0.0, "PBEsol": 0.0, "RPBE": 0.0}, "bound to a vacancy on the Ta site": {"r²SCAN": 1.3, "PBEsol": 1.35, "RPBE": 1.13}, "bound to a vacancy on the Si site": {"r²SCAN": 3.74, "PBEsol": 3.39, "RPBE": 3.33}}, "halfway between those": {"between the sites": {"r²SCAN": 0.0, "PBEsol": 0.0, "RPBE": 0.0}, "bound to a vacancy on the Ta site": {"r²SCAN": 2.36, "PBEsol": 2.32, "RPBE": 2.09}, "bound to a vacancy on the Si site": {"r²SCAN": 1.62, "PBEsol": 1.45, "RPBE": 1.43}}}, "series": ["The resistivity of N between the sites in conductors for wiring", "The resistivity of foreign atoms between the sites of Ta2Si", "The resistivity of N in place of an atom in conductors for wiring", "The resistivity of foreign atoms on the Ta site of Ta2Si", "The resistivity of foreign atoms on the Si site of Ta2Si"], "structures, in r²SCAN": {"crystal": {"primitive vectors, Å": [[-3.0832, 3.0832, 2.5259], [3.0832, -3.0832, 2.5259], [3.0832, 3.0832, -2.5259]], "atoms, Å": ["Ta 2.0756 1.0075 0", "Ta 2.0756 -1.0075 2.5259", "Ta 1.0075 2.0756 2.5259", "Ta 1.0075 4.0907 0", "Si 0 0 3.7888", "Si 0 0 1.2629"], "supercell, in primitive vectors": [[-2, -4, -2], [0, 2, -2], [2, 0, -2]]}, "N between the sites": {"place in the crystal, Å": [3.083, 0.0, 1.263], "nearest atoms, from there": ["N 0 0 0", "Ta 1.07 1.07 1.265", "Ta -1.07 1.07 -1.265", "Ta -1.07 -1.07 1.265", "Ta 1.07 -1.07 -1.265", "Si 3.133 0 0", "Si 0 3.133 0", "Si -3.133 0 0", "Si 0 -3.133 0", "Ta 2.141 -2.141 1.267", "Ta 2.141 2.141 -1.267", "Ta -2.141 2.141 1.267", "Ta -2.141 -2.141 -1.267", "Si -0.011 3.099 2.525", "Si 0.011 -3.099 2.525", "Si 3.099 -0.011 2.525", "Si 0.011 3.099 -2.525", "Si -3.099 0.011 2.525", "Si -3.099 -0.011 -2.525", "Si -0.011 -3.099 -2.525", "Si 3.099 0.011 -2.525", "Ta -1.008 1.008 3.769", "Ta 1.008 -1.008 3.769", "Ta -1.008 -1.008 -3.769", "Ta 1.008 1.008 -3.769"]}, "N bound to a vacancy on the Ta site": {"place in the crystal, Å": [2.076, 1.008, 0.0], "nearest atoms, from there": ["N 0.552 -0.552 1.31", "Ta 1.745 -1.745 0.075", "Si 1.017 1.999 -1.216", "Si -1.999 -1.017 -1.216", "Ta -0.893 0.893 2.31", "Si 1.08 2.125 1.215", "Si -2.125 -1.08 1.215", "Ta -1.042 1.042 -2.474", "Ta -0.005 -2.013 -2.533", "Ta 2.013 0.005 -2.533", "Ta -1.051 3.083 0.007", "Ta -3.083 1.051 0.007", "Ta 2.057 0.059 2.561", "Ta -0.059 -2.057 2.561", "Ta 3.203 1.168 -0.012", "Ta -1.168 -3.203 -0.012", "Si 0.997 -4.038 -1.24", "Si 4.038 -0.997 -1.24", "Si 4.058 -0.976 1.252", "Si 0.976 -4.058 1.252", "Si -2.081 -1.009 -3.773", "Si 1.009 2.081 -3.773", "Si 1.011 2.084 3.774", "Si -2.084 -1.011 3.774", "Ta 2.021 4.177 -0.024", "Ta -4.177 -2.021 -0.024"]}, "N bound to a vacancy on the Si site": {"place in the crystal, Å": [0.0, 0.0, 3.789], "nearest atoms, from there": ["N 0.831 -0.249 -0.076", "Ta 0.958 1.877 -1.188", "Ta -0.943 -1.91 -1.193", "Ta 1.001 -1.924 1.207", "Ta 2.015 0.933 1.276", "Ta -2.034 0.971 -1.233", "Si -0.075 0.029 2.579", "Ta -2.092 -0.95 1.277", "Si -0.042 0.004 -2.629", "Ta -1.052 2.042 1.288", "Ta 2.148 -0.986 -1.376", "Si 3.047 3.031 0.009", "Si -3.049 -3.047 -0.001", "Si 3.07 -3.054 -0.014", "Ta -0.971 4.043 -1.257", "Ta -0.97 -4.041 1.267", "Si -3.085 3.071 -0.004", "Ta 0.986 4.054 1.27", "Ta 0.987 -4.061 -1.277", "Ta -4.09 -0.98 -1.262", "Ta -4.102 1.018 1.273", "Ta 2.065 -1 3.786", "Ta 4.128 -0.992 1.264", "Ta 4.129 0.995 -1.26", "Ta 2.08 0.994 -3.794", "Ta -1.011 -2.078 3.798"]}}, "run_times": ["r²SCAN relaxation of the perfect crystal in our DFT code (6 atoms): 27 s on 8 vCPUs (AMD EPYC).", "r²SCAN relaxations from several starts, without symmetry, in our DFT code, 3 runs (96 to 97 atoms): 4,655 to 7,750 s each on 16 vCPUs (AMD EPYC, Intel Xeon 6975P-C).", "r²SCAN search for lower electronic states in our DFT code, 2 runs (96 to 97 atoms): 1,743 to 2,860 s each on 16 vCPUs (AMD EPYC, Intel Xeon).", "PBEsol stresses of the perfect crystal, for its volume, in our DFT code (6 atoms): 37 s on 8 vCPUs (AMD EPYC).", "PBEsol search for lower electronic states in our DFT code, 2 runs (96 to 97 atoms): 745 to 1,273 s each on 16 vCPUs (AMD EPYC, Intel Xeon).", "RPBE stresses of the perfect crystal, for its volume, in our DFT code (6 atoms): 36 s on 8 vCPUs (AMD EPYC).", "RPBE search for lower electronic states in our DFT code, 2 runs (96 to 97 atoms): 944 to 2,184 s each on 16 vCPUs (AMD EPYC, Intel Xeon).", "r²SCAN relaxation in our DFT code, in which at least one calculation stopped for want of memory, 3 runs: 346 to 984 s each on 16 vCPUs (AMD EPYC 9755, Intel Xeon 6975P-C).", "r²SCAN relaxation in our DFT code, 3 runs (192 to 193 atoms): 23 to 51 s each on one H100.", "r²SCAN residual resistivity in our DFT code, 6 runs (96 to 193 atoms): 433 to 1,163 s each on 16 vCPUs (AMD EPYC 9755, Intel Xeon 6975P-C).", "PBEsol residual resistivity in our DFT code (193 atoms): 1,370 s on 16 vCPUs (AMD EPYC 9755).", "RPBE residual resistivity in our DFT code (193 atoms): 1,041 s on 16 vCPUs (Intel Xeon 6975P-C).", "LAK stresses of the perfect crystal, for its volume, in our DFT code (6 atoms): 70 s on 8 vCPUs (AMD EPYC).", "LAK residual resistivity in our DFT code (193 atoms): 1,620 s on 16 vCPUs (AMD EPYC 9755).", "r²SCAN+SOC residual resistivity in our DFT code, in which at least one calculation stopped for want of memory, 3 runs: 2 to 216 s each on 16 vCPUs (AMD EPYC 9755, AMD EPYC 9R45).", "r²SCAN+SOC residual resistivity in our DFT code, 3 runs (96 to 97 atoms): 62 to 114 s each on one H100.", "r²SCAN single point on the perfect supercell in our DFT code, 2 runs (96 to 192 atoms): 56 to 127 s each on 16 vCPUs (AMD EPYC).", "PBEsol single point on the perfect supercell in our DFT code (192 atoms): 105 s on 16 vCPUs (AMD EPYC).", "RPBE single point on the perfect supercell in our DFT code (192 atoms): 107 s on 16 vCPUs (AMD EPYC).", "r²SCAN stresses of the perfect crystal, for its volume, in our DFT code (6 atoms): 57 s on 8 vCPUs (AMD EPYC).", "r²SCAN residual resistivity in our DFT code, in which at least one calculation stopped for want of memory, 2 runs: 203 to 207 s each on 16 vCPUs (AMD EPYC 9755).", "r²SCAN residual resistivity in our DFT code, 2 runs (192 atoms): 41 to 55 s each on one H100.", "PBEsol residual resistivity in our DFT code, in which at least one calculation stopped for want of memory, 2 runs: 99 to 175 s each on 16 vCPUs (AMD EPYC, Intel Xeon 6975P-C).", "PBEsol residual resistivity in our DFT code, 2 runs (192 atoms): 42 to 46 s each on one H100.", "RPBE residual resistivity in our DFT code, in which at least one calculation stopped for want of memory, 2 runs: 181 to 214 s each on 16 vCPUs (AMD EPYC 9755, Intel Xeon 6975P-C).", "RPBE residual resistivity in our DFT code, 2 runs (192 atoms): 39 to 47 s each on one H100.", "LAK residual resistivity in our DFT code, in which at least one calculation stopped for want of memory, 2 runs: 248 to 285 s each on 16 vCPUs (AMD EPYC 9755).", "LAK residual resistivity in our DFT code, 2 runs (192 atoms): 50 s each on one H100.", "r²SCAN search for lower electronic states in our DFT code, in which at least one calculation stopped for want of memory: 346 s on 16 vCPUs (AMD EPYC 9R45).", "r²SCAN search for lower electronic states in our DFT code (96 atoms): 60 s on one H100.", "PBEsol search for lower electronic states in our DFT code, in which at least one calculation stopped for want of memory: 297 s on 16 vCPUs (Intel Xeon 6975P-C).", "PBEsol search for lower electronic states in our DFT code (96 atoms): 39 s on one H100.", "RPBE search for lower electronic states in our DFT code, in which at least one calculation stopped for want of memory: 446 s on 16 vCPUs (AMD EPYC 9755).", "RPBE search for lower electronic states in our DFT code (96 atoms): 46 s on one H100."]}